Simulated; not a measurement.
{"formula": "LiMnVF6", "space_group": "P4_2nm", "property": "altermagnetism and spin splitting", "method": {"name": "r²SCAN+U (U = 1.7 eV on Mn and 1 eV on V)", "program": "dft", "known_error": "Its classing of a given order agreed with a second analysis for all 137 antiferromagnets in our tests, and r²SCAN overstated the largest splitting by 40% in the one metal that we set against photoemission (Yang et al., arXiv:2405.12575)."}, "notes": ["These values belong to the calculated collinear order, which may well not be the real one, and another order would have others.", "In the calculated order, spins are parallel out to 3.14 Å, and opposed in all of the Mn–V pairs at 3.69 Å and in none of the Mn–Mn pairs at 4.72 Å. The real crystal's pattern can be another.", "A mean splitting is over a k-mesh with points where symmetry allows no splitting, which in our tests made it typically 5% too low, and can hide most of a small one.", "The remaining notes are on the crystal's structure and ground state.", "A real form can lie above another if it is made at high pressure or temperature. DFT can also misrank two forms, as r²SCAN puts rutile above anatase, and hcp Co above bcc.", "In our tests on five chlorides and bromides, the gap in r²SCAN with a U was up to 1.5 eV too narrow. We have tested no fluoride, whose gap may be several eV too narrow.", "r²SCAN+U can choose the wrong magnetic order, or give one to a crystal that really has none."], "structure": {"cell": {"a": 4.722, "c": 9.406}, "sites": [["Li", "2a", 0, 0, 0], ["Mn", "2a", 0, 0, 0.3339], ["V", "2a", 0, 0, 0.6676], ["F", "4c", 0.1885, 0.1885, 0.8272], ["F", "4c", 0.1965, 0.1965, 0.5128], ["F", "4c", 0.2107, 0.2107, 0.1648]], "relaxed_in": "r²SCAN+U (U = 1.7 eV on Mn and 1 eV on V)", "starting_structure": "a measured one from the Crystallography Open Database"}, "values": {"is_altermagnet": true, "largest_spin_moment_within_a_sphere_μB": 4.23, "wave_type": "d", "mean_splitting_in_the_top_1_eV_of_filled_states_eV": 0.028, "mean_splitting_in_the_bottom_1_eV_of_empty_states_eV": 0.01, "largest_splitting_in_those_filled_states_eV": 0.121, "is_clearly_below_other_sorts_of_order": false, "best_other_order_less_best_altermagnet_meV_per_magnetic_atom": 0.3}, "ground_state": {"method": "r²SCAN+U", "program": "dft", "energy_above_hull_meV_per_atom": 8, "magnetic_order": "antiferromagnetic"}, "notes_on_the_results": {"notes": ["It is an altermagnet, of d-wave type. No translation or inversion takes one spin's atoms to the other's, but a fourfold screw rotation does. So the two spins' bands are split, with a sign that changes across two surfaces through Γ. Of the orders that were searched, the best that isn't an altermagnet lies 0.7 meV per Mn or V atom higher. An order that alternates from cell to cell is no altermagnet. For each of the 5 distinct ways to double the cell, the one that is most like this order was also run, with no atom moved from this order's own relaxed structure. The lowest of those, which alternates across the (001) planes, lies within 0.5 meV per Mn or V atom of it, which is too close to rank. The energy that is given for the best other order counts the lowest of the doubled cells too.", "The splittings leave out spin–orbit coupling, and are between each band and the same band of the other spin at its k-point. The largest splitting found in the top 1 eV of the filled states is 0.12 eV, between −0.73 and −0.61 eV from the valence top, at a point near k = (0.14, 0.14, 0). Bands are paired in order of energy, which understates a splitting where they cross. Here k is in the reciprocal axes of the conventional cell.", "The remaining notes are on the crystal's structure and ground state.", "The crystal lies 8 meV per atom above another structure of this formula, a measured one (COD 4030184) in space group P321."]}, "run_times": {"this_property": ["r²SCAN+U single point, 6 runs (spin-polarised): from 13 s (18 atoms, 128 k-points) to 44 s (36 atoms, 64 k-points) on 16 vCPUs (AMD EPYC), summing to 2.8 min."]}}